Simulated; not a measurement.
{"formula": "Ti2Pt9Zn", "space_group": "P4/mmm", "property": "orbital make-up of the electronic states", "method": {"name": "r²SCAN, with Löwdin's projections of the states", "program": "our DFT code", "known_error": "In our tests on 61 crystals, our DFT code and VASP agreed within 0.05 eV on a centre and 1 point on a share nine times in ten, but another choice of orbitals often changes a share by 10 to 60% of itself, and typically moves a centre by 0.1 eV, or by 0.3 for an early metal's d and 0.7 for a metal's p."}, "notes": ["Our DFT code projects the states on free atoms' orbitals, made orthogonal by Löwdin's method, and our own script averages over energy, so counts and shares are approximate.", "A shell's centre is the mean energy of the middle 80% of its filled states, over all its element's atoms, and its marks are the means around their 10% and 90% points. Its count includes its share of the bonds, so a formally empty shell has one too.", "In our tests against measurement (in arXiv:1505.05245 and arXiv:2007.11150), r²SCAN put the d states of Zn and Cd 1.6 to 3.2 eV too high.", "Energies are from the Fermi level, and states are counted down to −12 eV, or −17 for Ti 3d and Zn 3d. A shell may have gaps between its marks, so its centre is a mean and needn't be a level. Weight in a distant band can pull a mark far out, and the centre too.", "Densities of states are of both spins, and are converged to about 5%, except beside narrow peaks and in dips. Those at the Fermi level are averaged over about 0.1 eV, so beside a steep edge they take in its tail.", "The rest of the states lies in shells that aren't named, such as most elements' outer s, or in no orbital, as between the atoms. Most metals' empty p shells aren't projected on, so their neighbours' counts and shares take in part of that weight.", "These states are calculated without spin–orbit coupling, which would split Pt 5d."], "structure": {"cell": {"a": 3.914, "c": 11.699}, "sites": [["Ti", "2g", 0, 0, 0.3272], ["Pt", "1c", 0.5, 0.5, 0], ["Pt", "2e", 0, 0.5, 0.5], ["Pt", "2h", 0.5, 0.5, 0.3342], ["Pt", "4i", 0, 0.5, 0.169], ["Zn", "1a", 0, 0, 0]], "relaxed_in": "r²SCAN", "starting_structure": "a calculated one from the Alexandria database"}, "values": {"filled_shells": {"Ti 3d": {"electrons_per_atom": 2.8, "centre_eV": -3.09, "lower_mark_eV": -6.1, "upper_mark_eV": -0.7}, "Pt 5d": {"electrons_per_atom": 9.0, "centre_eV": -3.69, "lower_mark_eV": -6.2, "upper_mark_eV": -1.2}, "Zn 3d": {"electrons_per_atom": 10.0, "centre_eV": -7.12, "lower_mark_eV": -7.5, "upper_mark_eV": -5.8}}, "states_at_the_fermi_level_per_eV_per_atom": 0.54, "mean_states_per_eV_per_atom_in_ranges_from_the_fermi_level": {"−1.5 to 0 eV": 0.74, "−0.3 to 0 eV": 0.66, "0 to 0.3 eV": 0.4, "0 to 1.5 eV": 0.76}, "shares_at_the_fermi_level_percent": {"Pt 5d": 89, "Ti 3d": 5, "the rest": 6}, "states_at_the_fermi_level_per_eV_per_atom_of_its_element": {"Ti 3d": 0.17, "Pt 5d": 0.64, "Zn 3d": 0.003}}, "ground_state": {"method": "r²SCAN", "program": "our DFT code", "energy_above_hull_meV_per_atom": 0, "magnetic_order": "none"}, "notes_on_the_results": {"notes": ["Within 1.5 eV of the Fermi level the density of states, per eV and atom and averaged over about 0.1 eV, is highest (1.66) at +1.10 eV. Within 1.5 eV of the Fermi level it is lowest (0.091) at +0.55 eV."]}, "run_times": {"this_property": ["Our DFT code, r²SCAN single point with density of states (12 atoms, 243 k-points, 1,734-point k-mesh for the density of states): 25 s on 16 vCPUs (AMD EPYC)."]}}